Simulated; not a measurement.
{"formula": "Na3PS4", "space_group": "P-42_1c", "property": "relaxed structure and ground state", "method": {"name": "r²SCAN+D3", "program": "dft", "in_general": "The crystal is relaxed with density functional theory in a plane-wave PAW code, using r²SCAN+D3, with spin. That is r²SCAN, a meta-GGA functional, with the D3(BJ) correction for dispersion forces. DFT starts from a learned potential's guess (PET-MAD or PET-OMat) where that lies near the starting structure, and from the starting structure too where the guess goes far. A few collinear magnetic orders are tried wherever a moment survives, and the relaxation keeps the starting symmetry unless such an order lowers it. All this is at 0 K, for perfectly ordered crystals, without zero-point energy, spin–orbit coupling or a Hubbard U. D3 adds an attraction between pairs of atoms, whose strength goes by their elements and their numbers of neighbours. It is used with Becke–Johnson damping and without its three-body term. D4 has one, but its pair terms differ too, since they depend on charges and have other fitted numbers. In the binding between layers, chains or molecules, that difference outweighed the triples in about half of 38 crystals that we compared. For some elements the pairs' strength can change abruptly with the number of neighbours, which put steps of up to 75 meV per atom in the energies of their measured crystals as we scaled the cells. Such steps turned up with Cr, Mn, Fe, Co, Ni, Ge, Mo, Tc, Ru, Pd, In, Sn, W, Re, Tl and Pb, though seldom with some of them."}, "structure": {"cell": {"a": 6.843, "c": 7.02}, "sites": [["Na", "2a", 0, 0, 0], ["Na", "4d", 0, 0.5, 0.0781], ["P", "2b", 0, 0, 0.5], ["S", "8e", 0.1532, 0.193, 0.3329]], "relaxed_in": "r²SCAN+D3", "starting_structure": "a measured one from the Crystallography Open Database", "before_relaxation": {"space_group": "P-42_1c", "cell": {"a": 6.959, "c": 7.083}, "sites": [["Na", "2a", 0, 0, 0], ["Na", "4d", 0, 0.5, 0.0719], ["P", "2b", 0, 0, 0.5], ["S", "8e", 0.1545, 0.1859, 0.3339]]}}, "values": {"volume_Å3_per_atom": 20.55, "density_g_per_cm3": 2.31, "formation_energy_eV_per_atom": -1.085, "band_gap_eV": 2.62, "least_direct_gap_eV": 2.62, "magnetic_order": "none"}, "measured": ["Measured at 300 K: a = 6.959 Å and c = 7.083 Å (Nishimura et al., Journal of Materials Chemistry A, 2017; COD 7229732). The relaxed volume is 4.2% smaller. In the measured cell, the relaxed fractional coordinates put every atom within 0.06 Å of its measured place."], "notes_on_the_results": {"notes": ["Relaxed Na₃PS₄: space group P-42_1c, 16 atoms in the primitive cell, 20.55 Å³ per atom, 2.31 g/cm³", "Neighbours: Na1 has 8 S (4 at 2.88 and 4 at 3.38 Å) [NaS₈ triangular dodecahedron]. Na2 has 6 S (2 at 2.79, 2 at 2.91 and 2 at 2.95 Å). P has 4 S at 2.05 Å. S has 1 P at 2.05 Å and 5 Na (4 at 2.79 to 2.95 and 1 at 3.38 Å). The shortest Na–Na distance is 3.47 Å and Na–P 3.47 Å.", "Formation energy: −1.085 eV per atom, from bcc Na (space group Im-3m), black P (space group Cmce; measured enthalpies usually start from red P or else from white P, which lies higher) and orthorhombic S₈ (space group Fddd).", "Magnetism: no moments survive from a start with parallel spins.", "Band gap (r²SCAN+D3): 2.62 eV, direct, at Γ."]}, "run_times": {"this_calculation": ["r²SCAN+D3 single point, 2 runs (16 atoms): 11 s (36 k-points, spin-polarised) and 28 s (128 k-points) on 4 vCPUs.", "r²SCAN+D3 relaxation (16 atoms, 36 k-points, 6 steps): 11 s on 4 vCPUs (AMD EPYC).", "r²SCAN+D3 single point with band energies (16 atoms, 36 k-points, bands at 42 k-points): 20 s on 16 vCPUs (Intel Xeon).", "r²SCAN+D3 single point with band energies (16 atoms, 36 k-points, bands at 3 k-points): 13 s on 4 vCPUs (Intel Xeon).", "s-dftd3, D3 dispersion energies at several volumes (16 atoms): 1 s on 4 vCPUs (AMD EPYC).", "Together these used 9.6 vCPU-minutes."]}}